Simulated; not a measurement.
{"property": "capture of carriers at a defect's level", "host": "wurtzite GaN", "formula": "GaN", "space_group": "P6_3mc", "defect": "B on a site of Ga next to an interstitial F", "symbol": "B_Ga–F_i", "level": "(0/-1)", "method": "Every value is calculated by DFT, and not measured, in our plane-wave PAW DFT code. Each is under its method's name: the screened hybrid HSE06; DD-r²SCAN, which is r²SCAN with a share of 1/ε∞ = 0.184 of unscreened exact exchange; the middle-range hybrid HISS; or plain r²SCAN, whose gap is too narrow. The cell has 156 sites, on r²SCAN's lattice, with one mean-value k-point and smooth cutoffs centred on 510 eV (HSE06 and HISS) and 570 eV (DD-r²SCAN and r²SCAN). Each charge's start came from a search of many sites, shapes and spins in r²SCAN and HSE06, on an earlier build. HSE06 relaxed those starts. To find two states that a downhill path joins, one charge's structure is then given the other charge and relaxed. Each method relaxed both states at those spins, and followed each along the line through the minima, with closed shells kept unpolarised. Lower electronic states were searched for at both minima's structures, and not at the other points. The points take a looser SCF tolerance than the default, which moved a test's energy by under 0.2 meV. Where the carrier leaves its orbital on the defect, the difference of the two curves is extended as a straight line. Levels have Kumagai and Oba's correction (Phys. Rev. B 89, 195205), and count from that method's own band edges. The ions beyond the cell are added, as a second vibration that a point charge displaces, to the relaxation energies, Huang–Rhys factors, light, barriers and cross-sections. Cross-sections follow Alkauskas, Yan and Van de Walle (Phys. Rev. B 90, 075202), on each method's anharmonic curves. All take HSE06's electron–phonon coupling with the bands within 26 meV of the edge, uncorrected for the cell's charge, and a point charge's Sommerfeld factor at HSE06's harmonic mean mass. That analysis is by our own code. There is no spin–orbit coupling, dispersion term, vibrational entropy or narrowing of the gap by vibrations.", "lab_check": {"result": "This kind missed most of the marks that were set before it was compared with measurements. Only its levels passed. The figures are HSE06's, mostly for Si, Ge and GaN, and no gate oxide or silicon nitride was checked.", "levels": "Passed in HSE06 and DD-r²SCAN, and missed in the other two. 55 of 57 were found, and missed by 0.13 eV on average (10% of the gap), and by up to 0.67. DD-r²SCAN's missed by 0.13, HISS's by 0.18 and r²SCAN's by 0.28. Differences within a host missed by 0.14 eV, which is 90% of their mean size, though those over 0.2 eV had the right sign in 93% of pairs. The only three in oxides (Ga₂O₃ and ZnO) were all about 0.4 eV too shallow (34 to 71% of their depth). HSE06's gaps of GaN and AlN are 8% too narrow, and the other hybrids' 5 to 16% too wide. Oxides' gaps may be further off.", "relaxation_energies": "Missed. 20 were too large by 0.17 eV on average (53% of the measured mean), as an offset and not a factor, and the other hybrids' were larger still. In GaN about 0.07 eV of that comes from how the measured ones are defined. Changes within a host were good to 28%, and those over 0.1 eV had the right sign in 96% of pairs. Ten phonon energies were 37% too low, largely as they leave out the ions beyond the cell.", "light": "Missed. All 16 energies were too low, by 0.45 eV on average (17%; DD-r²SCAN's missed by 12% and HISS's by 11%) and by up to 1.3 in ZnO, though changes over 0.2 eV within a host all had the right sign. Ten widths in GaN were within 11% on average, but their order was unreliable.", "cross_sections": "Missed badly. 30 of 44 got a value. The 16 that release under three times their relaxation energy were off by a median factor of 10, and by up to 10⁵. The other 14 were off by a median factor of about 6,000, and by up to 10¹⁰ or more, nearly all too low, as were all 7 at attractive centres.", "barriers": "Missed. The cross-sections' own had a value for only 11, which missed by 0.02 eV on average, or as much as their size. Of the 16 classical barriers on the curves, 8 were under 0.1 eV, and the rest were 0.12 to 2.3 eV. So a high barrier or a small cross-section here doesn't show that the real capture is slow."}, "known_error": "A random sample, of 69 levels of 25 defects, was repeated in HSE06 in a cell about twice as large, at one k-point. In gaps over 2 eV the levels moved by 0.3% of the gap on average, the relaxation energies by 1.5% of their mean and the barriers by 5% of theirs. In narrower gaps those were 1.3%, 7% and 27%, the last mostly in a few cases. Cross-sections typically moved under twofold, but at worst by over 10⁵ (in Ge). By the later, fuller set of those repeats, about one in nine distances between the minima, and one in seven Huang–Rhys factors, moved by 10% or more. Searching 26 crossings in all coordinates changed their barriers by about 20% of their mean, and lowered 5 by over 0.1 eV. In a small cell, VASP's HSE06 repeated 172 sums of the two relaxation energies to 0.3% of their mean in the wider gaps, and to 0.5% in the narrower. In one more it ended in another electronic state, and was 55% higher. A barrier that rests on an extended curve is rough. Searching 61 defects again, with three times the random moves, found a lower state at 7 of their 183 stable charges (4%).", "definitions": "Q is the mass-weighted distance along the straight line from the higher charge's minimum (x = 0) to the lower's (x = 1). A charge's relaxation energy is its energy at the other's structure above its own minimum. Its phonon energy is from the cell's curvature along Q about that minimum, and its Huang–Rhys factor counts the phonons in its relaxation. A barrier on the curves is the least classical energy at which the two states meet, with the carrier at its band's edge. Tunnelling or a crossing off the line can make a real activation energy far lower, and a repulsive centre's field adds to it. Marcus's is (released − λ)²/4λ, for the mean relaxation energy λ, where the two are within twofold. A capture is inverted if it releases more than the final charge's relaxation energy. Light's energies are vertical ones, between the level and that band's edge. They're given where they lie in the gap and both charges keep the carrier on the defect, and don't show that it glows. A width is at half height, for a Gaussian. It takes one vibration along the line for all those in the cell, and so is narrower than they would give wherever soft and stiff ones both take part. A cross-section is for direct capture by many phonons alone, into one final structure, and is the coefficient over √(3kT/m), with the density-of-states mass. It leaves out capture through excited or hydrogen-like states, other vibrations, Auger capture and light, so a real one can be far larger. The carrier is taken to be in its band, though many oxides trap holes by themselves. A host's atom between the sites, with an empty site beside it, has sometimes just swung aside by about 1 Å, with its bonds whole. A small v is a vacancy.", "notes_with_values_in_HSE06_unless_they_name_another_method": ["Some of these results are doubtful; see the notes after them."], "band_gap_eV": {"HSE06": 3.21, "DD-r²SCAN": 3.69, "HISS": 4.06, "r²SCAN": 2.36}, "level_above_valence_band_eV": {"HSE06": 2.14, "DD-r²SCAN": 2.49, "HISS": 2.7, "r²SCAN": 1.61}, "distance_between_the_minima_u½Å": {"HSE06": 2.18, "DD-r²SCAN": 2.16, "HISS": 2.09, "r²SCAN": 2.16}, "longest_move_of_an_atom_Å": {"HSE06": 0.25, "DD-r²SCAN": 0.24, "HISS": 0.23, "r²SCAN": 0.24}, "part_of_each_relaxation_energy_from_ions_beyond_the_cell_eV": 0.14, "states": [{"charge": 0, "net_spin_μB": 1, "structure_in_HSE06": "One B lies 0.46 Å from a 4-fold site of Ga, with 1 F at 1.38 Å and 3 N at 1.62 to 1.63 Å. One F lies 0.92 Å from a 4-fold site of Ga, with 1 B at 1.38 Å and 4 N at 2.00 to 2.34 Å. Those two atoms are 1.38 Å apart.", "relaxation_energy_eV": {"HSE06": 1.02, "DD-r²SCAN": 1.05, "HISS": 1.09, "r²SCAN": 0.95}, "phonon_energy_meV": {"HSE06": 41, "DD-r²SCAN": 42, "HISS": 44, "r²SCAN": 40}, "Huang_Rhys_factor": {"HSE06": 23.0, "DD-r²SCAN": 23.0, "HISS": 23.0, "r²SCAN": 22.0}}, {"charge": -1, "net_spin_μB": 0, "structure_in_HSE06": "One N lies between the sites, with 3 Ga at 1.84 to 1.87 Å and 1 F at 2.24 Å. One B lies 0.44 Å from a 4-fold site of Ga, with 1 F at 1.37 Å and 3 N at 1.63 to 1.64 Å. One F lies 0.93 Å from a 4-fold site of Ga, with 1 B at 1.37 Å, 4 N at 2.24 to 2.35 Å and 4 Ga at 2.56 to 2.78 Å. A 4-fold site of N is empty, 1.21 Å from the N, 2.39 Å from the B and 1.03 Å from the F.", "relaxation_energy_eV": {"HSE06": 1.04, "DD-r²SCAN": 1.06, "HISS": 1.1, "r²SCAN": 0.99}, "phonon_energy_meV": {"HSE06": 39, "DD-r²SCAN": 40, "HISS": 42, "r²SCAN": 38}, "Huang_Rhys_factor": {"HSE06": 25.0, "DD-r²SCAN": 25.0, "HISS": 24.0, "r²SCAN": 24.0}}], "electron_capture": {"reaction": "B_Ga–F_i(0) + e⁻ → B_Ga–F_i(-1)", "centre": "neutral", "energy_released_eV": {"HSE06": 1.08, "DD-r²SCAN": 1.2, "HISS": 1.36, "r²SCAN": 0.75}, "barrier_on_the_curves_eV": {"HSE06": 0.0, "DD-r²SCAN": 0.0, "HISS": 0.02, "r²SCAN": 0.01}, "Marcus's_barrier_eV": {"HSE06": 0.0, "DD-r²SCAN": 0.0, "HISS": 0.02, "r²SCAN": 0.01}, "emitted_light_eV": {"DD-r²SCAN": 0.14, "HISS": 0.26}, "absorbed_light_that_frees_the_carrier_eV": {"HSE06": 2.09, "DD-r²SCAN": 2.25, "HISS": 2.44, "r²SCAN": 1.7}, "direct_multiphonon_cross_section_at_300_K_cm²": {"HSE06": 2.5e-16, "DD-r²SCAN": 2.3e-16, "HISS": 1.6e-16, "r²SCAN": 1.4e-16}, "its_range_among_the_hybrids_in_decades": 0.2, "in_HSE06": {"coupling_eV_per_u½Å": 0.0073, "coupling_taken_at": "B_Ga–F_i(-1)", "Sommerfeld_factor_at_300_K": 1.0, "coefficient_at_300_K_cm³_per_s": 6.6e-09, "cross_section_cm²": {"150 K": 4e-16, "450 K": 1.8e-16}, "its_activation_energy_near_300_K_eV": -0.02}}, "hole_capture": {"reaction": "B_Ga–F_i(-1) + h⁺ → B_Ga–F_i(0)", "centre": "attractive", "energy_released_eV": {"HSE06": 2.14, "DD-r²SCAN": 2.49, "HISS": 2.7, "r²SCAN": 1.61}, "barrier_rests_on_an_extended_curve_in": "HSE06, DD-r²SCAN and r²SCAN", "Marcus's_barrier_eV": {"HSE06": 0.3, "DD-r²SCAN": 0.49, "HISS": 0.59, "r²SCAN": 0.11}, "emitted_light_eV": {"HSE06": 1.12, "DD-r²SCAN": 1.44, "HISS": 1.61, "r²SCAN": 0.66}, "its_width_at_0_K_eV": {"HSE06": 0.49, "DD-r²SCAN": 0.51, "HISS": 0.53, "r²SCAN": 0.47}, "absorbed_light_that_frees_the_carrier_eV": {"HSE06": 3.18, "DD-r²SCAN": 3.55, "HISS": 3.8}, "doubts_on_the_cross_section": "An attractive centre often captures much faster through its hydrogen-like states.", "direct_multiphonon_cross_section_at_300_K_cm²": {"HSE06": 2e-17, "DD-r²SCAN": 2.7e-19, "HISS": 4.4e-20, "r²SCAN": 3.5e-15}, "its_range_among_the_hybrids_in_decades": 2.7, "in_HSE06": {"coupling_eV_per_u½Å": 0.022, "coupling_taken_at": "B_Ga–F_i(0)", "Sommerfeld_factor_at_300_K": 12.0, "coefficient_at_300_K_cm³_per_s": 2e-10, "cross_section_cm²": {"150 K": 8.5e-18, "450 K": 6e-17}, "its_activation_energy_near_300_K_eV": 0.06}}, "agreement_between_methods": {"the_level_lies": {"in the gap's upper half": "HSE06, DD-r²SCAN, HISS and r²SCAN"}, "the_lower_barrier_on_the_curves_is": {"the electron's": "HSE06, DD-r²SCAN, HISS and r²SCAN"}, "the_electron's_capture_is": {"inverted": "HSE06, DD-r²SCAN and HISS", "not inverted": "r²SCAN"}, "the_hole's_capture_is": {"inverted": "HSE06, DD-r²SCAN, HISS and r²SCAN"}, "range_of_λ_among_the_hybrids_as_percent_of_its_mean": 6}, "atoms_in_HSE06": {"orbital_that_takes_the_carrier": "By Löwdin's projections at x = 0.5 and one k-point, which can make like atoms differ, it has 70% on N4 (mostly p), and 4% on the half of the atoms that is furthest from the defect.", "bonds_and_near_distances_that_change_most_Å_from_0_to_-1": ["Ga3–N4 1.920 → 1.844", "Ga5–N9 1.944 → 1.996", "Ga4–N8 1.942 → 1.993", "N6–Ga6 1.903 → 1.862", "N7–Ga7 1.903 → 1.863", "Ga1–N5 1.945 → 1.982"], "columns": "atom | place at x = 0, in Å from the defect's middle | move to x = 1, in Å | moments at x = 0 and 1, in μB | Bader charges likewise", "nearest_atoms": ["B1 | -0.57 -0.33 0.21 | 0.02 0.01 0.01 | 0.01 0.00 | 2.27 2.27", "F1 | 0.57 0.33 -0.21 | 0.02 0.01 0.04 | 0.07 0.00 | -0.89 -0.92", "N1 | -1.74 0.58 -0.44 | 0.01 0.00 0.00 | 0.00 0.00 | -1.79 -1.79", "N2 | -0.36 -1.80 -0.44 | 0.01 0.01 0.00 | 0.00 0.00 | -1.79 -1.79", "N3 | -0.38 -0.22 1.83 | 0.00 0.00 0.02 | 0.00 0.00 | -1.79 -1.79", "N4 | 2.18 1.26 -0.93 | 0.17 0.10 -0.14 | 0.72 0.00 | -1.19 -1.62", "Ga1 | 3.16 -0.08 0.01 | -0.04 0.07 -0.06 | 0.02 0.00 | 1.70 1.68", "Ga2 | 1.50 2.78 0.01 | 0.04 -0.07 -0.06 | 0.02 0.00 | 1.70 1.68", "Ga3 | 1.52 0.88 -2.68 | 0.00 0.00 0.05 | 0.03 0.00 | 1.71 1.69", "N5 | 2.97 -0.11 1.94 | -0.01 0.00 -0.02 | 0.00 0.00 | -1.68 -1.68", "N6 | 4.75 0.83 -0.61 | 0.07 -0.03 0.04 | 0.03 0.00 | -1.68 -1.68", "N7 | 3.09 3.71 -0.62 | 0.01 0.07 0.04 | 0.03 0.00 | -1.68 -1.68", "Ga4 | 4.62 0.81 -2.56 | -0.07 0.01 0.06 | 0.01 0.00 | 1.69 1.70", "Ga5 | 3.01 3.60 -2.57 | -0.02 -0.07 0.06 | 0.01 0.00 | 1.69 1.70", "Ga6 | 6.26 -0.13 0.05 | 0.03 -0.02 0.02 | 0.01 0.00 | 1.69 1.68", "Ga7 | 3.02 5.49 0.04 | 0.00 0.04 0.02 | 0.01 0.00 | 1.69 1.68", "N8 | 6.20 -0.13 -3.21 | -0.03 0.01 0.01 | 0.00 0.00 | -1.69 -1.69", "N9 | 2.99 5.43 -3.21 | 0.00 -0.03 0.01 | 0.00 0.00 | -1.69 -1.69"]}, "curves_in_HSE06": {"columns": "x | Q in u½Å | the cell's energy in eV above its own minimum, of B_Ga–F_i(0) | of B_Ga–F_i(-1). Brackets mark a point that the curve leaves out, as one charge's electrons are changing their state there or before it, and a dash one that wasn't obtained.", "points": ["-1.56 | -3.39 | 2.612 | –", "-1.16 | -2.53 | 1.412 | (4.143)", "-0.78 | -1.69 | 0.611 | 2.928", "-0.39 | -0.85 | 0.149 | 1.773", "0.00 | 0.00 | 0.000 | 0.901", "0.25 | 0.54 | 0.059 | 0.500", "0.50 | 1.09 | 0.229 | 0.219", "0.75 | 1.63 | 0.504 | 0.054", "1.00 | 2.18 | 0.875 | 0.000", "1.40 | 3.05 | 1.633 | 0.136", "1.84 | 4.02 | (2.536) | 0.596", "2.30 | 5.00 | – | 1.401", "2.77 | 6.03 | – | 2.609"]}, "host_crystal": {"primitive_cell_Å": ["3.1839 0.0000 0.0000", "-1.5920 2.7574 0.0000", "0.0000 0.0000 5.1846"], "supercell_matrix": [[3, -1, 1], [-2, -3, 2], [1, -2, -2]], "nearest_image_Å": 12.6, "means_over_directions_in_r²SCAN": {"optical_permittivity": 5.43, "static_permittivity": 9.95, "mean_longitudinal_optical_phonon_meV": 91}, "masses_of_one_band_and_valley_in_HSE06": {"electron": {"density_of_states": 0.2, "harmonic_mean": 0.2}, "hole": {"density_of_states": 1.4, "harmonic_mean": 0.51}}}, "notes_on_the_results": {"notes_with_values_in_HSE06_unless_they_name_another_method": ["This B_Ga–F_i(-1) lies 0.31 eV above the lowest that was found at that charge, and so is metastable. The level between the two charges' lowest states is at 1.83 eV from the valence band's edge."]}, "run_times": ["HSE06 relaxation and search for lower electronic states in our DFT code, 4 runs (157 atoms): 24 to 26 s each on one H100.", "HSE06 in our DFT code: both charges' relaxations, the points of both curves, and the searches for lower electronic states (157 atoms): 190 s on one H100.", "HSE06 relaxation of the perfect supercell, and band edges in the primitive cell, in our DFT code (156 atoms): 16 s on one H200.", "HSE06 electron–phonon couplings with the band edges in our DFT code (157 atoms): 128 s on one H100.", "DD-r²SCAN in our DFT code: both charges' relaxations, the points of both curves, and the searches for lower electronic states (157 atoms): 218 s on one H100.", "DD-r²SCAN relaxation of the perfect supercell, and band edges in the primitive cell, in our DFT code (156 atoms): 23 s on one H200.", "HISS in our DFT code: both charges' relaxations, the points of both curves, and the searches for lower electronic states (157 atoms): 237 s on one H100.", "HISS relaxation of the perfect supercell, and band edges in the primitive cell, in our DFT code (156 atoms): 27 s on one H200.", "r²SCAN in our DFT code: both charges' relaxations, the points of both curves, and the searches for lower electronic states (157 atoms): 792 s on 32 vCPUs (Intel Xeon 6975P-C).", "r²SCAN relaxation of the perfect supercell, and band edges in the primitive cell, in our DFT code (156 atoms): 24 s on 32 vCPUs (AMD EPYC)."]}